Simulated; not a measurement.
{"material": "amorphous Al₃O₃N", "defect": "interstitial Li", "method": "These results are calculated by density functional theory, in the hybrid HSE06 unless a key names another functional. The film is modelled by 6 periodic cells, with no surface, which were chosen from 12 for a low energy and a wide gap. First the learned potential PET-MAD-S 1.6 quenched them from the melt at about 60 K/ps, with springs to keep hot anions from pairing. r²SCAN then aged each by keeping whichever of over 100 local disturbances lowered it, and r²SCAN+rVV10 relaxed it to zero stress. Plain r²SCAN then relaxed its atoms once more. Each site is a random hollow of a cell. The film only relaxes about the defect, and isn't melted or annealed with it, so an impurity that was there during growth may be bonded otherwise. The search can move the defect by a bond or more, and to another place at each charge. Our plane-wave PAW DFT code relaxed each charge at fixed volume and spin, first in r²SCAN (500 eV) from distorted starts and from the neighbouring charges' structures, and then in HSE06 (450 eV) from the best of those, at the k-point (¼, ¼, ¼), with Γ too for the band edges. Spin–orbit coupling and zero-point motion are left out. Charged cells have Kumagai and Oba's correction, and vertical levels that of Gake et al., both in our own code, with the film's dielectric constants from perturbation theory in r²SCAN, at Γ in one to three of its cells.", "known_error": "In our tests, mostly on vacancies, H and main-group guests in oxides and nitrides, a site's thermodynamic level in HSE06 moved by 0.05 eV in VASP at the same structures (root mean square), by 0.2 in a cell four times as large, and by 0.2 with 60% more starts, which moved a mean of six sites by 0.1. Most hardly moved, and a few by 1 eV or more. Those starts moved HSE06's vertical levels by 0.4 eV, and formation energies in both HSE06 and r²SCAN by 0.2, apart from two sites in Si₃N₄. Where we compared them, HSE06's gaps of such cells lay from about 1.5 eV under measured ones (SiO₂ and AlN) to about 1 over (Nb₂O₅), so whether a level near an edge is in a real film's gap isn't settled.", "check_against_measurements": "We found no measured level of an identified defect in an amorphous nitride. In HSE06, eleven vertical levels in amorphous oxides were 0.9 eV from measured absorption, photoemission and detrapping energies (root mean square), which misses our bar of 0.6, though an absorption also has the attraction that these leave out. The error in a change was 1.2 eV, against 2.1 for predicting none. HSE06's thermodynamic levels in two silicate glasses failed against redox potentials in melts: under 80% of pairs were in order, and changes were worse than predicting none. A melt compensates each charge and these cells don't, and the errors follow the defect's charge, by about 1 eV for each unit.", "definitions": "A level is the Fermi level at which two relaxed charges are equal in energy, whatever barrier lies between them. A vertical level keeps the atoms of its first charge, and has no attraction between electron and hole. Each method's edges are its own highest filled and lowest empty levels of the same cell with nothing added. They can be tail states, and they and the film's own traps can lie on the miscoordinated atoms that a fast quench leaves. U is the level at which a charge gains an electron less that at which it loses one. It is given only at sites where every carrier is on or beside the defect, and the spin on the Li changes in both steps with no bond between anions made or broken, so its mean needn't be the difference of the mean levels. A carrier counts as spread if under about half of it lies in a sphere of 15 atoms' volume. So small a cell can't hold a shallow, hydrogen-like state. A state with no unpaired electron is spin-restricted. Each method has its own state of each charge, which is the lowest that it found, except that one with a spread carrier has to be 0.7 eV lower to count, and one with a carrier trapped elsewhere 0.5 eV. Charges that weren't tried can be lower, as the film itself can trap further carriers. A bond is any contact within 0.45 Å of the covalent radii's sum that no third atom bridges at over 80°. Formation energies have the Fermi level at the method's own valence edge, and exchange atoms with bcc Li. They leave out what the glass itself gained, where undoing the defect shows a gain. If the Li held all the change, its formal valence would be the charge. An atom's spin or share is that in its Voronoi cell.", "charges_tried": ["+1", "0"], "site": "6 of 6", "place_angstrom": [0.98, 2.4, 2.85], "the_host_cells_atoms_by_number_of_bonds_in_r2scan": {"Al": {"4": 30, "5": 16, "6": 2}, "N": {"3": 3, "4": 13}, "O": {"3": 41, "4": 7}}, "structure_before_relaxing_made_from_the_r2scan_host": {"lattice_angstrom": [[10.571, -0.073, -0.04], [-0.075, 10.86, 0.079], [-0.041, 0.079, 10.579]], "positions_angstrom": {"Al1": [8.94, 5.71, 9.36], "Al2": [2.01, 1.91, 4.9], "Al3": [0.2, 10.23, 4.51], "Al4": [6.07, 4.54, 8.64], "Al5": [5.34, 1.67, 9.8], "Al6": [-0.13, 4.74, 6.77], "Al7": [8.74, 5.24, 4.25], "Al8": [7.99, 3.13, 10.71], "Al9": [10.03, 6.71, 1.65], "Al10": [9.63, 2.26, 4.95], "Al11": [1.57, 8.31, 3.0], "Al12": [0.08, 1.65, 10.36], "Al13": [0.91, 4.6, 4.06], "Al14": [5.03, 9.9, 1.09], "Al15": [8.02, 10.0, 6.24], "Al16": [2.28, 0.01, 1.42], "Al17": [7.71, 8.81, 0.85], "Al18": [6.19, 1.69, 6.81], "Al19": [2.73, 2.69, -0.15], "Al20": [0.58, 1.85, 7.75], "Al21": [6.01, 4.5, 5.49], "Al22": [3.66, 4.23, 3.68], "Al23": [4.29, 7.11, 2.81], "Al24": [0.39, 4.37, 10.06], "Al25": [3.97, 7.96, 8.19], "Al26": [6.89, 2.9, 3.47], "Al27": [0.96, 7.15, 8.51], "Al28": [0.68, 9.63, 7.32], "Al29": [5.46, 6.88, 0.22], "Al30": [6.91, 6.31, 2.73], "Al31": [8.07, 0.53, 8.9], "Al32": [3.58, 2.64, 7.57], "Al33": [5.37, 4.1, 1.15], "Al34": [3.34, 5.34, 9.46], "Al35": [7.77, 6.62, 6.83], "Al36": [6.03, 8.68, 5.1], "Al37": [4.52, 1.37, 3.05], "Al38": [3.59, 10.78, 6.03], "Al39": [0.26, 7.02, 5.55], "Al40": [7.05, 8.45, 8.53], "Al41": [7.52, 11.0, 3.33], "Al42": [3.05, -0.09, 9.0], "Al43": [10.13, 9.89, 1.95], "Al44": [3.09, 5.43, 6.42], "Al45": [9.74, 9.33, 10.04], "Al46": [2.92, 8.38, 5.62], "Al47": [2.58, 8.2, 10.83], "Al48": [1.9, 5.64, 1.59], "N49": [0.14, 8.69, 8.81], "N50": [0.01, 5.43, 8.49], "N51": [9.47, 8.42, 1.13], "N52": [4.31, 8.11, 1.16], "N53": [7.45, 0.49, 7.2], "N54": [2.71, 7.12, 9.28], "N55": [7.9, 9.62, 9.66], "N56": [7.01, 4.77, 4.01], "N57": [1.32, 5.42, 5.65], "N58": [7.09, 8.33, 6.63], "N59": [5.13, 5.26, 10.09], "N60": [9.25, 6.0, 5.9], "N61": [1.43, 7.4, 1.42], "N62": [3.48, 4.44, 7.88], "N63": [2.2, 4.49, 0.18], "N64": [1.21, 10.09, 2.79], "O65": [1.08, 2.79, 9.23], "O66": [9.74, 1.16, 8.77], "O67": [9.87, 5.59, 0.27], "O68": [1.92, 9.99, 5.71], "O69": [6.73, 9.95, 1.81], "O70": [4.72, 3.17, 2.85], "O71": [8.3, 1.82, 3.95], "O72": [3.13, 5.62, 2.83], "O73": [9.85, 9.91, 6.1], "O74": [6.52, 5.28, 7.01], "O75": [3.47, 1.07, 4.45], "O76": [7.2, 1.65, 10.07], "O77": [4.47, 1.2, 6.82], "O78": [6.24, 2.77, 5.45], "O79": [7.74, 4.36, 9.42], "O80": [10.08, 2.88, 6.63], "O81": [7.02, 7.21, 0.99], "O82": [1.45, 0.26, 8.03], "O83": [3.75, 7.12, 6.61], "O84": [4.87, 10.8, 10.08], "O85": [4.46, 9.4, 5.41], "O86": [5.84, 7.48, 3.78], "O87": [4.27, 4.78, 5.21], "O88": [4.53, 2.68, 0.38], "O89": [7.04, 3.47, 1.54], "O90": [7.08, 10.03, 4.72], "O91": [3.51, 9.62, 7.82], "O92": [3.01, 7.87, 3.92], "O93": [5.48, 7.89, 9.13], "O94": [0.49, 5.39, 2.6], "O95": [2.13, 3.34, 3.87], "O96": [10.22, -0.06, 0.38], "O97": [9.8, 2.95, 0.26], "O98": [0.29, 8.17, 4.24], "O99": [2.08, 2.31, 6.61], "O100": [2.36, 9.97, 10.57], "O101": [8.01, 6.91, 8.58], "O102": [8.71, 6.39, 2.9], "O103": [9.22, 10.39, 3.33], "O104": [3.4, 1.7, 9.1], "O105": [0.41, 1.23, 4.7], "O106": [5.68, 2.77, 8.27], "O107": [5.38, 5.71, 2.01], "O108": [9.87, 3.87, 4.27], "O109": [1.27, 7.86, 6.74], "O110": [6.21, 1.24, 3.05], "O111": [3.98, 0.13, 1.93], "O112": [1.74, 1.57, 0.8], "Li113": [0.98, 2.4, 2.85]}}, "gap_in_hse06_ev": 3.96, "gap_in_r2scan_ev": 3.12, "levels": [{"charges": "+1/0", "above_valence_edge_in_hse06_ev": 3.7, "below_conduction_edge_in_hse06_ev": 0.26, "above_valence_edge_in_r2scan_ev": 3.03, "notes_on_hse06": ["Here a carrier lies mainly on the film's atoms beyond the defect's first neighbours at charge 0, in a trap that the film has anyway or that the defect made."]}], "states_in_hse06": [{"charge": "+1", "unpaired_electrons": 0, "lowest_of_the_charges_tried_at_fermi_levels": "below 3.70 eV", "formation_energy_in_r2scan_ev": -2.84, "correction_included_in_hse06_ev": 0.27, "bonds_of_the_added_Li": "O at 1.90, O at 1.96, O at 2.11, O at 2.34 Å", "unpaired_electrons_tried_in_either_method": [0], "starts": {"HSE06": 1, "r²SCAN": 7}, "largest_force_ev_per_angstrom": 0.032, "relaxed_positions_of_atoms_that_moved_over_0.15_angstrom": {"O94": [0.52, 5.24, 2.52], "Li113": [-0.96, 4.22, 1.91]}}, {"charge": "0", "unpaired_electrons": 1, "carriers": "some trapped elsewhere in the film", "lowest_of_the_charges_tried_at_fermi_levels": "above 3.70 eV", "formation_energy_in_r2scan_ev": 0.2, "bonds_of_the_added_Li": "O at 1.82, O at 1.92, O at 2.06 Å", "atoms_with_most_spin": [{"atom": "Al13", "spin": 0.22, "from_the_added_atom_angstrom": 2.8, "bonds": "O at 1.78, O at 1.82, O at 1.82, N at 1.89 Å"}, {"atom": "Al39", "spin": 0.22, "from_the_added_atom_angstrom": 4.7, "bonds": "O at 1.78, O at 1.82, N at 1.92, N at 1.99 Å"}, {"atom": "N57", "spin": 0.11, "from_the_added_atom_angstrom": 4.5, "bonds": "Al at 1.88, Al at 1.89, Al at 1.89, Al at 1.99 Å"}], "other_minima": [{"uncorrected_energy_over_this_in_hse06_ev": 0.13, "unpaired_electrons": 1}], "unpaired_electrons_tried_in_either_method": [1], "starts": {"HSE06": 3, "r²SCAN": 21}, "largest_force_ev_per_angstrom": 0.025, "relaxed_positions_of_atoms_that_moved_over_0.15_angstrom": {"Al4": [5.92, 4.52, 8.59], "Al13": [0.95, 4.79, 4.06], "Al39": [0.3, 6.95, 5.42], "N57": [1.41, 5.34, 5.81], "N62": [3.71, 4.44, 7.9], "O94": [0.52, 4.99, 2.35], "O98": [0.25, 8.33, 4.3], "Li113": [-0.72, 3.67, 2.18]}}]}